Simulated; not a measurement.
{"formula": "Li2PtGa", "space_group": "F-43m", "property": "phonon spectrum", "method": {"name": "harmonic phonons by finite displacements in r²SCAN", "program": "The DFT code for the forces and phonopy 4.13 for the interpolation, with our own scripts for the force constants and sums", "known_error": "In our tests on crystals that r²SCAN makes metals without moments, the entropy at 298 K was typically 2% from the measured one and at worst 13% too low (13 crystals), the highest optical frequency at Γ, without any longitudinal shift, typically 4% and at worst 14% (14), and the zone's boundary wasn't tested."}, "notes": ["The force constants are from frozen waves at 6 distinct wavevectors, on a superlattice that is at least 12 Å across.", "The electrons are smeared by 0.15 eV, which weakens any anomaly that comes from the Fermi surface.", "The sums over the modes are given whether or not the crystal survives to each temperature, and leave out anharmonicity, thermal expansion and the electrons' part.", "The k-points can move a metal's low modes far: in our tests a denser mesh raised one by half in one metal, and made a large imaginary one real in another.", "An instability that the Fermi surface causes between the calculated wavevectors could be missed, as could a weak one to a uniform strain.", "The Debye temperature is that of a Debye spectrum with the same mean frequency, and can lie far from the usual one, which rests on the sound waves.", "The dispersion's lines are in the reciprocal axes of the conventional cell, and run from Γ up to the wave that doubles the primitive cell. A point with * is interpolated, which is least sure for the lowest branches, and can make a real mode imaginary.", "The values leave out spin–orbit coupling."], "values": {"has_imaginary_modes": false, "highest_frequency_cm-1": 445, "optical_frequencies_at_gamma_cm-1": [150, 150, 150, 321, 321, 321, 430, 430, 430], "frequencies_at_zone_boundary_cm-1": {"L": [64, 64, 104, 138, 138, 155, 311, 311, 313, 399, 428, 428], "X": [66, 66, 107, 143, 143, 161, 300, 300, 352, 386, 438, 438]}, "dispersion_cm-1": {"(ζ, 0, 0)": {"ζ = 0": [0, 0, 0, 150, 150, 150, 321, 321, 321, 430, 430, 430], "ζ = 1/4*": [36, 36, 47, 148, 148, 153, 318, 318, 323, 423, 431, 431], "ζ = 1/2": [63, 63, 81, 142, 142, 158, 310, 310, 331, 407, 434, 434], "ζ = 3/4*": [70, 70, 100, 141, 141, 161, 302, 302, 344, 392, 437, 437], "ζ = 1": [66, 66, 107, 143, 143, 161, 300, 300, 352, 386, 438, 438]}, "(ζ, ζ, 0)": {"ζ = 0": [0, 0, 0, 150, 150, 150, 321, 321, 321, 430, 430, 430], "ζ = 1/4*": [25, 49, 71, 145, 148, 152, 314, 319, 322, 421, 430, 432], "ζ = 1/2": [45, 77, 91, 137, 143, 159, 292, 310, 337, 404, 432, 436], "ζ = 3/4*": [59, 83, 97, 137, 141, 163, 287, 302, 355, 385, 435, 438], "ζ = 1": [66, 66, 107, 143, 143, 161, 300, 300, 352, 386, 438, 438]}, "(ζ, ζ, ζ)": {"ζ = 0": [0, 0, 0, 150, 150, 150, 321, 321, 321, 430, 430, 430], "ζ = 1/8*": [22, 22, 50, 149, 149, 150, 320, 320, 320, 426, 430, 430], "ζ = 1/4*": [43, 43, 82, 146, 146, 152, 317, 317, 317, 419, 430, 430], "ζ = 3/8*": [58, 58, 98, 141, 141, 154, 313, 313, 314, 407, 429, 429], "ζ = 1/2": [64, 64, 104, 138, 138, 155, 311, 311, 313, 399, 428, 428]}}, "density_of_states": {"bin_width_cm-1": 25, "percent_of_modes": [0, 2, 12, 10, 1, 17, 8, 0, 0, 0, 0, 6, 11, 5, 2, 5, 3, 17]}, "mean_frequency_cm-1": 239, "mean_frequency_by_element_cm-1": {"Li": 360, "Pt": 87, "Ga": 149}, "debye_temperature_of_the_mean_frequency_K": 459, "widest_gap_cm-1": 121, "branch_groups": [{"branches": 3, "range_cm-1": [0, 107], "kinetic_energy_percent": {"Pt": 86, "Ga": 12}}, {"branches": 3, "range_cm-1": [135, 164], "kinetic_energy_percent": {"Ga": 81, "Pt": 13}}, {"branches": 3, "range_cm-1": [285, 363], "kinetic_energy_percent": {"Li": 94}}, {"branches": 3, "range_cm-1": [380, 445], "kinetic_energy_percent": {"Li": 98}}], "zero_point_energy_meV_per_atom": 44.5, "vibrational_free_energy_meV_per_atom": {"50 K": 44, "100 K": 41, "200 K": 25, "298 K": 0, "600 K": -117, "1000 K": -331}, "vibrational_entropy_J_per_K_mol_atoms": {"50 K": 3.4, "100 K": 9.6, "200 K": 20.4, "298 K": 28.6, "600 K": 44.7, "1000 K": 57.2}, "isochoric_heat_capacity_J_per_K_mol_atoms": {"50 K": 6.1, "100 K": 12.0, "200 K": 19.0, "298 K": 21.8, "600 K": 24.1, "1000 K": 24.6}, "isochoric_specific_heat_at_298_K_J_per_g_K": 0.313, "mean_on_site_force_constant_N_per_m": {"Li": 55, "Pt": 105, "Ga": 105}, "rms_displacement_along_one_axis_at_298_K_Å": {"Li": 0.121, "Pt": 0.09, "Ga": 0.093}, "rms_displacement_along_one_axis_at_0_K_Å": {"Li": 0.086, "Pt": 0.034, "Ga": 0.044}}, "structure": {"cell": {"a": 6.013}, "sites": [["Li", "4a", 0, 0, 0], ["Li", "4c", 0.25, 0.25, 0.25], ["Pt", "4b", 0.5, 0.5, 0.5], ["Ga", "4d", 0.75, 0.75, 0.75]], "relaxed_in": "r²SCAN", "starting_structure": "a measured one from the Crystallography Open Database"}, "ground_state": {"method": "r²SCAN", "program": "dft", "energy_above_hull_meV_per_atom": 0, "magnetic_order": "none"}, "notes_on_the_results": {"notes": ["The zone's boundary is listed only where a wave doubles the cell. The softest mode there has 87% of its kinetic energy on Pt and 12% on Ga, and moves the atoms mostly across the wavevector. Pt moves furthest."]}, "run_times": {"this_property": ["r²SCAN single point (4 atoms, 3,456 k-points): 12 s on 4 vCPUs (Intel Xeon).", "r²SCAN single point, 18 runs: from 20 s (4 atoms, 3,456 k-points) to 76 s (16 atoms, 864 k-points) on 16 vCPUs, summing to 12 min.", "phonopy, phonon spectrum and thermal properties from given force constants (4 atoms): 1 s on 4 vCPUs (AMD EPYC).", "phonopy, phonon density of states from given force constants (4 atoms): 1 s on 4 vCPUs (AMD EPYC).", "phonopy, phonon dispersion from given force constants (4 atoms): 1 s on 4 vCPUs (AMD EPYC).", "Together these used 3.2 vCPU-hours."]}}